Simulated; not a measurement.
{"formula": "C4H10N8NiS2", "space_group": "C2/c", "property": "refractive index and optical absorption", "method": {"name": "r²SCAN+rVV10 by independent particles, moved to HSE06's gap, without excitons, local fields, phonons or spin–orbit coupling", "program": "dft", "known_error": "In our tests on three crystals of molecules or rare-gas atoms the refractive index was 6 to 9% too high, partly because their relaxed cells are denser than the measured ones."}, "notes": ["The onsets rest on HSE06's gap, which is too narrow in such crystals, and leave out excitons, which lower a real edge and so take back much of that error, or reverse it. In our two tests, that gap lay 0.3 and 0.4 eV above the measured edge of absorption.", "Coordinates of k are in the reciprocal axes of the conventional cell.", "The remaining notes are on the crystal's structure and ground state.", "In a crystal of molecules, the gap in r²SCAN+rVV10 was typically 35 to 45% narrower than by G₀W₀ in our tests."], "values": {"refractive_index_at_long_wavelengths": 1.87, "electronic_permittivity": 3.52, "refractive_index_at_589_nm": 1.92, "refractive_index_at_589_nm_by_polarisation": {"at 52° from c": 1.65, "along b": 1.95, "at 29° from a": 2.12}, "birefringence_at_long_wavelengths": 0.43, "birefringence_at_589_nm": 0.472, "abbe_number": 29, "onset_of_direct_absorption_at_1_per_μm_eV": 4.3, "onset_above_band_gap_eV": 0.0, "onset_of_direct_absorption_at_10_per_μm_eV": 5.15, "direct_absorption_at_589_nm_per_μm": 0, "efficiency_of_an_ideal_solar_cell_0.5_μm_thick_by_direct_absorption_percent": 0.0}, "structure": {"cell": {"a": 14.638, "b": 7.884, "c": 8.935, "beta": 113}, "sites": [["Ni", "4e", 0, 0.1008, 0.25], ["C", "8f", 0.1114, 0.2575, 0.0862], ["C", "8f", 0.1384, 0.047, 0.6351], ["N", "8f", 0.0522, 0.2686, 0.1632], ["N", "8f", 0.07, 0.0658, 0.693], ["N", "8f", 0.1602, 0.1081, 0.0892], ["N", "8f", 0.1901, 0.1769, 0.6085], ["H", "8f", 0.0172, 0.3833, 0.1439], ["H", "8f", 0.0661, 0.1876, 0.7283], ["H", "8f", 0.1771, 0.2966, 0.6361], ["H", "8f", 0.2118, 0.111, 0.0381], ["H", "8f", 0.2569, 0.1539, 0.6044], ["S", "8f", 0.1317, 0.4215, 0.9752]], "relaxed_in": "r²SCAN+rVV10", "starting_structure": "a measured one from the Crystallography Open Database"}, "ground_state": {"method": "r²SCAN+rVV10", "program": "dft", "energy_above_hull_meV_per_atom": 55, "magnetic_order": "none"}, "notes_on_the_results": {"notes": ["Every transition is moved up by 1.95 eV, which makes the least direct gap 4.30 eV, as in HSE06. That is also its band gap.", "The transition across r²SCAN+rVV10's least direct gap, at the zone-boundary point k = (1, 0, 0), is weak: its Kane energy 2|p|²/m is 0.09 eV, as a mean over polarisations. The first transition at that point whose mean Kane energy is 1 eV or more lies 1.17 eV higher.", "Some polarisation reaches 1 per μm at 4.30 eV, and at 5.13 eV all of them do, a spread of 0.83 eV. The first polarisation lies at 25° from c and the last at 49° from a, 89° apart. In between, the strongest absorption falls back to 0.92 per μm, at 4.66 eV.", "Up to 11 eV, the mean ε₂, smoothed by 0.1 eV, has 7 peaks, of which the lowest in energy and the most prominent are 3.3 at 5.6 eV, 4.6 at 6.5 eV, 4.1 at 8.2 eV and 3.1 at 9.4 eV."]}, "run_times": {"this_property": ["HSE06 single point with band energies (50 atoms, 3×3×3 k-mesh, bands at 6 k-points): 74 s on 16 vCPUs (Intel Xeon).", "r²SCAN+rVV10 single point with independent-particle optics (50 atoms, 36 k-points, 18-point k-mesh for the optics, 224 bands, k·p interpolation between the k-points): 66 s on 16 vCPUs (Intel Xeon).", "r²SCAN+rVV10 single point with independent-particle optics (50 atoms, 36 k-points, 1 k-point for the optics, 75 empty bands): 29 s on 16 vCPUs (Intel Xeon).", "Together these used 45 vCPU-minutes."]}}